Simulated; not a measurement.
{"formula": "InGe6Se8", "space_group": "R-3", "property": "optical response and colour of a metal", "method": {"name": "r²SCAN+rVV10", "program": "dft", "known_error": "In our tests on 21 metals, its reflectance near 633 nm missed the measured one by 4 percentage points in the median, but by 19 to 28 in copper, TiN and AuAl₂, and in an earlier test by 38 in VN."}, "notes": ["The spectrum is that of independent particles, without local fields or spin–orbit coupling. The free electrons' damping isn't calculated, but taken as 0.1 eV. The transitions between bands are smeared by 0.1 eV, and their lifetimes, which would smooth peaks and dips, are left out.", "A reflectance is a flat surface's at normal incidence, and the colour is that of its mirror reflection in daylight. They and ε are means over polarisations. The film is free-standing and has that mean ε, and the sunlight is AM1.5G. The sphere is far smaller than the wavelength, and a value for a range is a mean over photon energy.", "Local fields would change ε most for light polarised perpendicular to its layers.", "The lowest plasmon is taken as the first energy at which ε₁ rises through zero with an ε₂ under 2, or under 5 if that zero is sharp. The strongest peak of energy loss can lie far higher."], "structure": {"cell": {"a": 9.245, "c": 15.333}, "sites": [["In", "3a", 0, 0, 0], ["Ge", "18f", 0.0029, 0.2405, 0.3615], ["Se", "6c", 0, 0, 0.2798], ["Se", "18f", 0.0416, 0.7698, 0.0956]], "relaxed_in": "r²SCAN+rVV10", "starting_structure": "a calculated one from the Alexandria database"}, "values": {"unscreened_plasma_energy_of_free_electrons_eV": 1.37, "least_unscreened_plasma_energy_over_polarisations_eV": 1.08, "polarisation_of_plasmon_and_onset": "along c", "lowest_plasmon_eV": 0.82, "interband_onset_eV": null, "width_of_clear_window_above_plasmon_eV": 0.0, "reflectance_percent": {"450 nm": 38, "550 nm": 38, "633 nm": 37, "650 nm": 37}, "permittivity_at_633_nm": {"ε1": 14, "ε2": 8.1}, "interband_ε2": {"0.5 eV": 8.9, "0.75 eV": 1.4, "1 eV": 2.6, "1.25 eV": 3.0, "1.5 eV": 2.7, "2 eV": 8.4, "3 eV": 11, "5 eV": 11}, "colour_CIELAB": {"L*": 68, "a*": -1, "b*": 0, "C*": 1}, "sunlight_absorbed_by_an_opaque_piece_percent": 65, "daylight_through_a_10_nm_film_percent": 36, "width_of_hyperbolic_range_eV": 0.25, "absorption_of_a_small_sphere_in_water_um2_per_um3": {"400 to 700 nm": 7.6, "700 to 1350 nm": 2.2}, "mean_interband_ε2_from_800_to_2500_nm": 2.9}, "ground_state": {"method": "r²SCAN+rVV10", "program": "dft", "energy_above_hull_meV_per_atom": 117, "magnetic_order": "none"}, "notes_on_the_results": {"notes": ["The free electrons' plasma energy is 1.37 eV (1.1 across c and 1.8 along c). The plasmon is given for light polarised along c, where the crystal conducts best. With the transitions between bands, the lowest plasmon lies at 0.82 eV, where that polarisation's ε₁ rises through zero and ε₂, with the free electrons' part, is 2.6. With such a loss a zero counts only if its width is under a fifth of its energy, and this one's width is 0.15 eV, which depends on the assumed damping. By axis, the lowest plasmons are: none under 8 eV (a zero at 0.23 eV is too damped) across c and 0.82 eV along c.", "Up to 8 eV, the mean ε₂ of the transitions between bands has a local peak of 15 at 3.9 eV. For light polarised along c, the ε₂ of the transitions between bands is already over 1 at 0.3 eV, the lowest energy that is looked at, so no onset is given. It is over 1 at the plasmon, so no clear window, in which it would stay under 1, opens there.", "At 633 nm, by axis, ε is 17 + 10i across c and 9.5 + 3.7i along c. Depending on the polarisation, it reflects 42% across c and 28% along c, a contrast of 13 points by the unrounded values.", "Between 0.5 and 5 eV, a small sphere of it in water absorbs with its most prominent peak at 0.75 eV, where its cross-section for each volume is 9.8 μm² per μm³ and ε is −3.1 + 2.8i for the polarisation that absorbs most. By 5 eV that cross-section has risen further, to 45. The sphere's plasmon needs ε₁ near −3.5 and a small ε₂.", "From 0.50 eV to 0.75 eV the crystal is hyperbolic: ε₁ is negative for one polarisation and positive for another, and in both larger in size than ε₂. The loss matters least at 0.64 eV, where ε is 8.1 + 3.4i across c and −10 + 5.0i along c. Its lower end is set by the positive ε₁, and just beyond it ε is 6.7 + 7.0i across c. Its upper end is set by the negative ε₁, and just beyond it ε is −2.6 + 2.7i along c.", "The remaining notes are on the crystal's structure and ground state.", "The ground state's Fermi level lies about 0.3 eV below a gap of about 0.9 eV, with 1 hole between them for every 15 atoms."]}, "run_times": {"this_property": ["r²SCAN+rVV10 single point with independent-particle optics (15 atoms, 175 k-points, 218 bands, k·p interpolation between the k-points): 58 s on 16 vCPUs (AMD EPYC)."]}}